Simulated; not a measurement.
{"formula": "C14H19NO3", "space_group": "P2_1", "property": "spin–orbit splittings at the band edges", "method": {"name": "r²SCAN with spin–orbit coupling", "program": "dft", "known_error": "In our tests on 11 semiconductors with no atom heavier than tellurium, r²SCAN's split-off energies were typically 5% under the measured ones (in Carrier and Wei, arXiv:cond-mat/0403409), while its gaps are usually too narrow, and its spin splittings have had only one test against measurement (Sakano et al., arXiv:1205.3005)."}, "notes": ["The bands, and so the gap, were made self-consistent with spin–orbit coupling, with no atom moved.", "Coordinates of k are in the reciprocal axes of the conventional cell.", "The remaining notes are on the crystal's structure and ground state.", "In a crystal of molecules, the gap in r²SCAN+rVV10 was typically 35 to 45% narrower than by G₀W₀ in our tests."], "structure": {"cell": {"a": 6.027, "b": 8.208, "c": 13.194, "beta": 104.09}, "sites": [["C", "2a", 0.0213, -0.0052, 0.2092], ["C", "2a", 0.0219, 0.6058, 0.0764], ["C", "2a", 0.0684, 0.0833, 0.0303], ["C", "2a", 0.0689, 0.5256, 0.9067], ["C", "2a", 0.0855, 0.7825, 0.7405], ["C", "2a", 0.1632, 0.5561, 0.6481], ["C", "2a", 0.2021, 0.0035, 0.6278], ["C", "2a", 0.2478, 0.7002, 0.5986], ["C", "2a", 0.2566, 0.8377, 0.6778], ["C", "2a", 0.2513, 0.5737, 0.1206], ["C", "2a", 0.2801, 0, 0.2491], ["C", "2a", 0.2989, 0.4922, 0.952], ["C", "2a", 0.3728, 0.0509, 0.5644], ["C", "2a", 0.3906, 0.5172, 0.0579], ["H", "2a", 0.0359, 0.3734, 0.7746], ["H", "2a", 0.0876, 0.1468, 0.8746], ["H", "2a", 0.0312, 0.9977, 0.574], ["H", "2a", 0.0867, 0.3296, 0.2943], ["H", "2a", 0.1334, 0.8184, 0.8225], ["H", "2a", 0.1213, 0.7263, 0.5255], ["H", "2a", 0.1737, 0.2251, 0.6797], ["H", "2a", 0.2472, 0.1109, 0.0633], ["H", "2a", 0.2764, 0.2797, 0.5384], ["H", "2a", 0.3266, 0.973, 0.3325], ["H", "2a", 0.3491, 0.1195, 0.2373], ["H", "2a", 0.3231, 0.5926, 0.2034], ["H", "2a", 0.3592, 0.909, 0.2088], ["H", "2a", 0.4059, 0.4444, 0.9035], ["H", "2a", 0.4104, 0.675, 0.5796], ["H", "2a", 0.3944, 0.9492, 0.5141], ["H", "2a", 0.4273, 0.8428, 0.7312], ["H", "2a", 0.4303, 0.9924, 0.9077], ["H", "2a", 0.4597, 0.5744, 0.3815], ["O", "2a", 0.1596, 0.4127, 0.6172], ["O", "2a", 0.2027, 0.1161, 0.7099], ["O", "2a", 0.3007, 0.1857, 0.4971], ["N", "2a", 0.0886, 0.6052, 0.7308]], "relaxed_in": "r²SCAN+rVV10", "starting_structure": "a measured one from the Crystallography Open Database"}, "values": {"r²SCAN_gap_without_the_coupling_eV": 4.78, "r²SCAN_gap_with_the_coupling_eV": 4.78, "valence_top_at": "Γ", "conduction_bottom_at": "near k = (0.29, 0.29, −0.5)", "valence_spin_splitting_meV": 0, "valence_spin_splitting_coefficient_α_eV_Å": "under 0.05", "conduction_spin_splitting_meV": 0}, "ground_state": {"method": "r²SCAN+rVV10", "program": "dft", "energy_above_hull_meV_per_atom": 141, "magnetic_order": "none"}, "notes_on_the_results": {"notes": ["Without the coupling, neither edge is a threefold level that lies clear of the other bands, so no split-off energy is given.", "Spins at the valence edge: the band's two branches lie within 1 meV of each other. Near Γ they have no splitting that is linear in k, or one with a coefficient under 0.05 eV Å.", "Spins at the conduction edge: the band's two branches lie within 1 meV of each other. The edge is a valley away from the k-points at which time reversal makes them meet, so it has no linear coefficient."]}, "run_times": {"this_property": ["r²SCAN single point, 2 runs (74 atoms): 15 s (16 k-points) and 44 s (72 k-points) on 16 vCPUs (Intel Xeon).", "r²SCAN single point with band energies, 2 runs (74 atoms, 16 k-points): 34 s (bands at 90 k-points) and 36 s (bands at 29 k-points) on 16 vCPUs.", "r²SCAN+SOC single point with band energies (74 atoms, 16 k-points, with a search for the band edges over many further k-points): 1.9 min on 16 vCPUs (AMD EPYC).", "Together these used 64 vCPU-minutes."]}}